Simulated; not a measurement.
{"formula": "Y2ZnSe4", "space_group": "Fd-3m", "property": "point defect", "of": {"defect": "interstitial H"}, "method": {"name": "HSE06 supercell at one k-point, with the atoms held where r²SCAN+rVV10 left them after a search in PBEsol, and corrected for its size", "program": "VASP 6.6.1, with our DFT code for the band gap and the permittivities, and pydefect 0.10.1 for the correction", "known_error": "Hydrogen's levels were 0.09 eV from measured ones on average in eight semiconductors."}, "notes": ["Charges from +1 to −1 were calculated, in a supercell of 56 atoms whose images lie 11.4 Å apart. There, at one mean-value k-point, away from Γ, VASP relaxed ten defect structures with PBEsol, and then, with r²SCAN+rVV10, the best at each charge that the defect held. A relaxation stops, often at its first step in the second functional, once it is predicted to gain under 4 meV more in the first or 8 meV in the second, and that gain is counted. One that runs out of steps may have up to 50 meV left. The size correction (after Kumagai and Oba) uses a static permittivity of 14.6.", "Only its likeliest places were calculated, so a lower one may have been missed. Only the nearest neighbours are listed, so longer bonds may be left out.", "The remaining notes are on the crystal's structure and ground state.", "A real form can lie above another if it is made at high pressure or temperature. DFT can also misrank two forms, as r²SCAN puts rutile above anatase, and hcp Co above bcc."], "caution": "Some of these results are doubtful; see the notes after them.", "values": {"host_band_gap_eV": 1.06, "stable_charges": [1, -1], "further_charges_may_be_stable": true, "transition_levels": [{"charges": "+1/-1", "above_valence_band_eV": 1.04, "below_conduction_band_eV": 0.02}]}, "structure": {"origin_choice": 2, "cell": {"a": 11.412}, "sites": [["Y", "16c", 0, 0, 0], ["Zn", "8b", 0.375, 0.375, 0.375], ["Se", "32e", 0.2492, 0.2492, 0.2492]], "relaxed_in": "r²SCAN+rVV10", "starting_structure": "a calculated one from the Materials Project"}, "ground_state": {"method": "r²SCAN+rVV10", "program": "our DFT code", "energy_above_hull_meV_per_atom": 47, "magnetic_order": "none"}, "notes_on_the_results": {"notes": ["VASP then ran HSE06 on two of the defect's structures and on the perfect cell, with the atoms held. Those are the states that were stable in r²SCAN or might become so, and the hybrid hasn't tested any other charge. The valence-band top is the perfect cell's highest level, moved by r²SCAN's step from its k-point to the true top, and the gap of 1.1 eV is HSE06's by our DFT code.", "As the Fermi level rises through the gap, the defect's charge goes from +1 to −1. (+1/−1) lies 1.04 eV above the valence-band top and 0.02 eV below the conduction-band bottom. It takes more than one electron at once, but there the charge 0 lies 0.00 eV higher by a hydrogen-like estimate, so near that a negative U isn't shown.", "Counting from the valence-band top, the study from r²SCAN+rVV10's energies, in the same gap, has (+1/−1) at 0.93 eV.", "At a charge of +1, it has 1 Se at 1.54 Å. At a charge of −1, it has 4 Y at 2.27 to 2.30 Å and 4 Se at 2.64 Å.", "The level (+1/−1) lies so near the conduction-band bottom that the charge −1 may not be stable.", "The remaining notes are on the crystal's structure and ground state.", "Another structure of this formula, one built by analogy with a form of Y₂ZnS₄, in space group Pnma, lies 24 meV per atom below the crystal.", "At its size, the gap in r²SCAN+rVV10 is typically 20 to 40% too narrow, by our tests, and can be under half the real one."]}, "run_times": {"this_property": ["Our DFT code, r²SCAN single point, 2 runs (14 atoms): 7 s (3×3×3 k-mesh) and 12 s (5×5×5 k-mesh) on 4 vCPUs (AMD EPYC).", "Our DFT code, r²SCAN single point with band energies, 2 runs (14 atoms, 4×4×4 k-mesh): 11 s (bands at 2 k-points) and 21 s (bands at 32 k-points) on 4 vCPUs (AMD EPYC).", "Our DFT code, HSE06 single point (14 atoms, 4×4×4 k-mesh): 40 s on 16 vCPUs (Intel Xeon).", "Our DFT code, r²SCAN single point with band energies (14 atoms, 4×4×4 k-mesh, bands at 4 k-points): 13 s on 4 vCPUs (Intel Xeon).", "Our DFT code, r²SCAN DFPT Γ-point phonons, permittivity and Born charges with their ground state (14 atoms, 5×5×5 k-mesh, 7×7×7 k-mesh for the density and further k-points of its own for the field's response): 74 s on 16 vCPUs (AMD EPYC).", "pydefect, finite-size charge corrections, 12 runs: 2 to 3 s each on 4 vCPUs (Intel Xeon), summing to 27 s.", "Its runs, timed or not, include those on the perfect crystal, and the semilocal search for the defect's structures."]}}